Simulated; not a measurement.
{"formula": "CoGa2S4", "space_group": "I-4", "property": "magnetic ground state among collinear orders", "method": {"name": "r²SCAN", "program": "dft", "known_error": "On insulators without a U in our tests, it told rightly whether a magnet has a net moment or is an antiferromagnet in 124 of 135, missed measured ordered moments by 0.4 μB on average, and gave an order to 9 of 22 that really have none."}, "notes": ["The moments are spins alone, and a site's is that within a sphere whose radius is about 0.4 of its atom's shortest bond."], "caution": "Some of these results are doubtful; see the notes after them.", "structure": {"cell": {"a": 5.275, "c": 10.403}, "sites": [["Co", "2a", 0, 0, 0], ["Ga", "2b", 0, 0, 0.5], ["Ga", "2c", 0, 0.5, 0.25], ["S", "8g", 0.2452, 0.2546, 0.872]], "relaxed_in": "r²SCAN", "starting_structure": "a calculated one from the Materials Project"}, "values": {"magnetic_order": "antiferromagnetic", "kind_of_order_is_decided_in_this_method": true, "net_moment_μB_per_formula_unit": 0.0, "site_moments_μB": {"Co": [2.34, -2.34], "S": [0.05, -0.05]}, "list_of_orders": [{"order": "the ground state's order (spins opposed in half of the Co–Co pairs at 5.27 Å and half at 6.40 Å)", "energy_meV_per_magnetic_atom": -9.8}, {"order": "spins opposed in all of the Co–Co pairs at 5.27 Å and half at 6.40 Å", "energy_meV_per_magnetic_atom": -2.0}, {"order": "parallel spins", "energy_meV_per_magnetic_atom": 0}, {"order": "spins opposed in none of the Co–Co pairs at 5.27 Å and all at 6.40 Å", "energy_meV_per_magnetic_atom": 0.6}]}, "ground_state": {"method": "r²SCAN", "program": "dft", "energy_above_hull_meV_per_atom": 0}, "notes_on_the_results": {"notes": ["By their coarse meshes of k-points, the list's energies can be several meV off.", "Spins are opposed in half of the Co–Co pairs at 5.27 Å and in half at 6.40 Å. The spins form alternating (101) layers, 4.7 Å apart.", "This is the lowest state found from five collinear starts. The list's distances and energies, per Co, are from rougher runs with fewer k-points, on the structure relaxed from parallel spins. With the full k-points, and relaxed only where that promised a gain, this state lies 9.4 meV per Co below parallel spins. The list leaves out the state without moments, which lies at +1981.", "Without a U, the gap in r²SCAN of a compound with moments on an open d shell can be several times too narrow."]}}